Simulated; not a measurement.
{"formula": "Cu2MgAsSe4", "space_group": "I-42m", "property": "relaxed structure and formation energy", "method": {"name": "r²SCAN", "program": "dft", "known_error": "On compounds other than oxides and halides in our tests, it missed measured formation enthalpies by 0.06 eV per atom and volumes by 1.6% on average. Its competing phases and elements may have used any of our builds. Put on one zero, their energies agreed within 0.13 meV per atom in nine of ten, but about one magnetic run in fifty ended in another state."}, "notes": ["A learned potential took the relaxation's first steps, and DFT finished it. No distortion of lower symmetry was looked for, except any that an order of spins or orbitals brings, so the crystal may be unstable against one.", "The hull is built from a list of measured and predicted phases of these elements, in the same method. Most of those were relaxed by a learned potential and then loosely by DFT, which in a few left the potential's cell as it was.", "In our tests the cohesive energies of 22 transition metals missed by 0.4 eV per atom on average, and a compound carries its elements' errors in proportion.", "The states at the Fermi level are averaged over about 0.1 eV.", "Our list of phases has no other structure of this formula, so none was compared."], "values": {"formation_energy_eV_per_atom": -0.422, "energy_above_hull_meV_per_atom": 86, "cohesive_energy_eV_per_atom": 3.23, "band_gap_eV": 0.0, "states_at_fermi_level_per_eV_per_atom": 0.42, "unenhanced_sommerfeld_coefficient_mJ_per_K2_per_mol_of_atoms": 0.99, "density_g_per_cm3": 4.8, "volume_Å3_per_atom": 23.46, "magnetic_order": "none", "dimensions_of_bonding": 3, "is_polar": false, "nearest_neighbours_Å": {"Cu–Se": 2.4, "As–Se": 2.53, "Mg–Se": 2.59}, "neighbours": {"Cu": "4 Se at 2.40 Å [CuSe₄ tetrahedron, angles 106 to 116°]", "Mg": "4 Se at 2.59 Å [MgSe₄ tetrahedron]", "As": "4 Se at 2.53 Å [AsSe₄ tetrahedron, angles 104 to 112°]", "Se": "2 Cu at 2.40 Å, 1 As at 2.53 Å and 1 Mg at 2.59 Å"}, "lowest_mixture_of_other_formulas": [{"formula": "Cu3AsSe4", "space_group": "I-42m", "share_of_atoms": 0.625, "formation_energy_eV_per_atom": -0.194, "structure_is_from": "the Materials Project"}, {"formula": "MgSe", "space_group": "P6_3mc", "share_of_atoms": 0.25, "formation_energy_eV_per_atom": -1.473, "structure_is_from": "the Materials Project"}, {"formula": "As2Se3", "space_group": "P2_1/c", "share_of_atoms": 0.078, "formation_energy_eV_per_atom": -0.141, "structure_is_from": "the Materials Project"}, {"formula": "CuAsSe", "space_group": "Pnma", "share_of_atoms": 0.047, "formation_energy_eV_per_atom": -0.172, "structure_is_from": "the Materials Project"}], "energy_above_that_mixture_meV_per_atom": 86}, "structure": {"cell": {"a": 5.756, "c": 11.331}, "sites": [["Cu", "4d", 0, 0.5, 0.25], ["Mg", "2a", 0, 0, 0], ["As", "2b", 0, 0, 0.5], ["Se", "8i", 0.2455, 0.2455, 0.3628]], "relaxed_in": "r²SCAN", "before_relaxation": {"source": "a calculated one from the Alexandria database", "space_group": "I-42m", "cell": {"a": 5.824, "c": 11.4}, "sites": [["Cu", "4d", 0, 0.5, 0.25], ["Mg", "2a", 0, 0, 0], ["As", "2b", 0, 0, 0.5], ["Se", "8i", 0.2454, 0.2454, 0.3625]]}}, "notes_on_the_results": {"notes": ["Through its 4 Se, Cu shares corners with 4 Cu (Cu–Se–Cu 116°), 4 Mg and 4 As. Through its 4 Se, Mg shares corners with 8 Cu and 4 As. Through its 4 Se, As shares corners with 8 Cu and 4 Mg.", "The formation energy is relative to fcc Cu, hcp Mg, black As (not its usual form) and trigonal Se.", "The MgSe in the mixture lies 11 meV per atom below a measured form, which is in space group Fm-3m (COD 9008673).", "The CuAsSe in the mixture lies 3 meV per atom below a measured form, which is in space group Pbcn (COD 1528199).", "No lower state came from starting with parallel or opposed spins."]}, "run_times": {"relaxation_and_ground_state": ["The learned potential PET-MAD, first guess at the structure, which DFT may not use (8 atoms): 16 s on 4 vCPUs (AMD EPYC).", "r²SCAN single point, 10 runs: from 11 s (8 atoms, 6×6×6 k-mesh, light settings) to 30 s (16 atoms, 100 k-points, spin-polarised, light settings) on 4 vCPUs (AMD EPYC), summing to 3.3 min.", "r²SCAN single point, 2 runs (16 atoms, 108 k-points, spin-polarised, light settings): 13 s each on 16 vCPUs (AMD EPYC).", "r²SCAN relaxation (8 atoms, 200 k-points, 4 steps): 24 s on 4 vCPUs (AMD EPYC).", "r²SCAN single point with band energies (8 atoms, 245 k-points, bands at 105 k-points): 26 s on 4 vCPUs (AMD EPYC).", "Together these used 25 vCPU-minutes."]}}